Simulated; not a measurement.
{"formula": "Cs4KTl3Br8", "space_group": "R-3m", "property": "refractive index and optical absorption", "method": {"name": "r²SCAN+rVV10 by independent particles, moved to HSE06's gap, without excitons, local fields, phonons or spin–orbit coupling", "program": "dft", "known_error": "In our tests on 54 crystals with direct gaps over 1.2 eV, it missed the refractive index measured below the gap by 3% on average, while Abbe numbers were about a quarter too high, and absorption near the edge was often only half the measured."}, "notes": ["If p, d or f levels of Tl form a band edge, spin–orbit coupling mixes them, which can brighten a weak or forbidden transition, though not one that parity forbids, and can shrink the spread between polarisations.", "The onsets share the error of HSE06's gap. In our tests on ten halides of Tl or Pb, HSE06 without spin–orbit coupling missed the measured gap by 0.3 eV on average, either way.", "In our tests on five halides of Tl or Pb, HSE06's gap with the coupling was 0.4 to 1.0 eV narrower than the measured one.", "Coordinates of k are in the reciprocal axes of the conventional cell.", "The remaining notes are on the crystal's structure and ground state.", "Without spin–orbit coupling, the gap in r²SCAN+rVV10 of a halide of Tl or Pb is typically about 10% too narrow.", "With spin–orbit coupling a gap in r²SCAN+rVV10 is usually too narrow, so it needn't be nearer the real one than the gap without."], "caution": "Some of these results are doubtful; see the notes after them.", "values": {"refractive_index_at_long_wavelengths": 1.81, "electronic_permittivity": 3.27, "refractive_index_at_589_nm": 1.86, "refractive_index_at_589_nm_by_polarisation": {"across c": 1.86, "along c": 1.84}, "birefringence_at_long_wavelengths": 0.015, "birefringence_at_589_nm": 0.018, "abbe_number": 24, "onset_of_direct_absorption_at_1_per_μm_eV": 4.53, "onset_above_band_gap_eV": 0.3, "onset_of_direct_absorption_at_10_per_μm_eV": 5.16, "direct_absorption_at_589_nm_per_μm": 0, "efficiency_of_an_ideal_solar_cell_0.5_μm_thick_by_direct_absorption_percent": 0.0}, "structure": {"cell": {"a": 9.743, "c": 23.927}, "sites": [["Cs", "3a", 0, 0, 0], ["Cs", "9e", 0.5, 0, 0], ["K", "3b", 0, 0, 0.5], ["Tl", "9d", 0.5, 0, 0.5], ["Br", "6c", 0, 0, 0.2421], ["Br", "18h", 0.1653, 0.8347, 0.5747]], "relaxed_in": "r²SCAN+rVV10", "starting_structure": "a calculated one from the Alexandria database"}, "ground_state": {"method": "r²SCAN+rVV10", "program": "dft", "energy_above_hull_meV_per_atom": 43, "magnetic_order": "none"}, "notes_on_the_results": {"notes": ["Every transition is moved up by 0.55 eV, which makes the least direct gap 4.27 eV, as in HSE06. The band gap in HSE06 is 4.23 eV, and without phonons nothing is absorbed between the two. The calculated cell is nearly 4 copies of a smaller one, whose bands it folds together, so the least direct gap here may be an indirect gap of that smaller cell.", "The transition across r²SCAN+rVV10's least direct gap, at the zone-boundary point k = (0, 0, 1.5) in this cell's folded zone, is weak: its Kane energy 2|p|²/m is 0.01 eV, as a mean over polarisations (0.02 across c and 0.00 along c). That is summed over the 2 transitions within about 0.03 eV of the lowest. The first transition at that point whose mean Kane energy is 1 eV or more lies 0.13 eV higher.", "Some polarisation reaches 1 per μm at 4.42 eV, and at 4.73 eV all of them do, a spread of 0.31 eV. By axis, it is first reached at 4.73 eV across c and 4.42 eV along c.", "Up to 11 eV, the mean ε₂, smoothed by 0.1 eV, has peaks of 6.6 at 6.4 eV, 4.0 at 7.2 eV and 3.4 at 9.5 eV.", "Spin–orbit coupling, which is left out, narrows the band gap by 0.21 eV, and may move the onsets by as much."]}, "run_times": {"this_property": ["HSE06 single point with band energies (16 atoms, 2×2×2 k-mesh, bands at 1 k-point): 23 s on 16 vCPUs (Intel Xeon).", "r²SCAN+rVV10 single point with independent-particle optics (16 atoms, 3×3×3 k-mesh, 179 bands, k·p interpolation between the k-points): 1.8 min on 4 vCPUs (Intel Xeon).", "r²SCAN+rVV10 single point with independent-particle optics (16 atoms, 3×3×3 k-mesh, 1 k-point for the optics, 50 empty bands): 61 s on 4 vCPUs (Intel Xeon).", "Together these used 17 vCPU-minutes."]}}